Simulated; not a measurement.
{"fragment": "star-C4", "formula": "C4", "abbreviations": {"star-C4": "three bare carbon atoms around a fourth, C4"}, "face": "RhAl(110)", "about": "Part of a survey of atoms and small clusters of C, B, Si and P, some with N or O, which a precursor or co-reactant might leave in the thermal atomic layer deposition of RhAl on itself. The slab was cut from the crystal at rev-vdW-DF2's lattice (a = 2.990 Å), and is 6.4 Å thick, with its lowest 50% of atoms held and Al and Rh outermost. In rev-vdW-DF2 it had the lowest surface energy of 8 endings of 5 low-index faces that aren't polar, each in its smallest cell, at chemical potentials midway between those of the film's equilibria with its two neighbouring solids. In rev-vdW-DF2's tests of this slab with Cl, CO and an adatom, a finer k-mesh than the energies' moved an energy of adsorption by up to 0.04 eV (2.3%), a wider cell (where the site was the same) by 0.009 eV (0.5%), and more held layers by 0.06 eV (3.7%), where the percentages are of those energies' mean size.", "method": "Plane-wave PAW DFT. rev-vdW-DF2 made the structures and vibrations, from starts that learned potentials proposed, and r²SCAN+rVV10, optB88-vdW and RPBE are single points on those structures. optB88-vdW is close kin to rev-vdW-DF2, so their agreement shows little, and RPBE has no dispersion, so it binds large fragments too weakly. A star marks what is adsorbed. Each fragment is alone in its cell on a clean face, where a film that grows is crowded and rough. Energies are electronic, with no zero-point energy unless they say so. The slab is Al32Rh32, with its lowest 32 atoms held, in a cell of 1.01 nm² by 20 Å, with a dipole correction. Its k-mesh is 2×2 shifted for structures and 3×3 for energies, which are extrapolated from a Gaussian smearing of 0.2 eV. Each energy had a search for lower electronic states. rev-vdW-DF2's also tested for a magnet, and the other methods have spin only where it found one. Free molecules and solids were relaxed in rev-vdW-DF2 too, in cells and meshes of their own, and each method has one cutoff for them and the slab. Atoms count as bonded within 1.22 times the sum of their covalent radii plus 0.1 Å, and hollows of different stacking aren't told apart. Wavenumbers are with the slab held still, so by the reduced mass the stretch of a bond to one of its atoms is too low, by up to about half where that atom is much the lighter.", "search": "The learned potential PET-MAD relaxed 112 starts, which were made by docking it at random sites. It then tried 64 changes to the lowest. Another learned potential relaxed 144 more starts. DFT relaxed 5 of the proposed structures.", "known_errors": ["Against 9 binding energies of H, O and small molecules on Ru, Rh and Ir, derived from measurements, the mean absolute error was 0.33 eV (29% of the mean size) in rev-vdW-DF2, 0.49 (43%) in r²SCAN+rVV10, 0.33 (29%) in optB88-vdW and 0.29 (25%) in RPBE. In rev-vdW-DF2, all of them were too strong. RPBE's error is mostly that of NH₃ and two alkanes, which it binds too weakly or not at all. In rev-vdW-DF2, 7 differences between them of over 0.2 eV (0.61 on average) were 25% off, and 100% had the right sign. So rev-vdW-DF2 missed our pass mark (0.2 eV and 25%, with differences under 50% off and 85% right in sign). Trends between faces are barely tested. No measured case had a halogen, a precursor or a large ligand, or was on Mo or a compound.", "No measured case had B, Si, P, a bare cluster or a C–C scission, and the error in an energy of formation grows with each atom.", "A random 75 early fragments were searched again, about three times as hard and from another seed. In rev-vdW-DF2 that found a state over 0.1 eV lower (3% of a mean formation energy) in 6 of them, by at most 0.8 eV. The larger ones among them had had about 50 to 65 starts on PET-MAD, where later ones have 112."], "first_starts_that_became_something_else_on_PET-MAD": {"CCCC*": 36, "cyclo[C(C)CC]*": 23}, "formation_energy_eV": {"reaction": "4 CH4(g) → star-C4* + 8 H2(g)", "rev-vdW-DF2": 9.9, "r²SCAN+rVV10": 10.79, "optB88-vdW": 9.95, "RPBE": 11.13, "range": "1.23 eV, 12% of their mean size (0.89 eV without RPBE)", "signs": "agree"}, "formation_energy_per_atom_eV": {"rev-vdW-DF2": 2.47, "r²SCAN+rVV10": 2.7, "optB88-vdW": 2.49, "RPBE": 2.78}, "in_rev-vdW-DF2": {"bonded": "C to 1 Al and 2 Rh; C to 1 Al; C to 2 Al and 1 Rh (×2)", "bonds_to_the_slab_Å": {"C1–Rh(s)": [2.05, 2.05], "C1–Al(s)": [2.21], "C2–Al(s)": [2.03], "C3–Rh(s)": [2.04], "C3–Al(s)": [2.05, 2.21], "C4–Rh(s)": [2.04], "C4–Al(s)": [2.05, 2.21]}, "own_bonds_Å": {"C1–C2": 1.46, "C2–C3": 1.46, "C2–C4": 1.46}, "bader_charge_e": -2.43, "bader_charges_e": {"C1": -0.44, "C2": -0.2, "C3": -0.89, "C4": -0.89}, "work_function_eV": {"clean": 5.05, "with_it": 5.15}, "d_band_centre_of_the_bonded_atoms_when_clean_eV": -1.61, "largest_move_of_a_slab_atom_Å": 0.47, "poses_and_their_eV_above_it_on_the_structures_mesh": [["C to 1 Al and 2 Rh (×2); C to 1 Rh; C to 2 Al and 1 Rh", -0.07], ["C to 1 Al and 2 Rh; C to 1 Al; C to 2 Al and 1 Rh (×2)", 0.0], ["C to 2 Al and 1 Rh; C to 1 Al; C to 1 Al and 1 Rh; C to 1 Al and 2 Rh", 0.14], ["C to 2 Al and 1 Rh (×2); C to 1 Al and 2 Rh (×2)", 0.22]], "structure_Å": "C1 0.00 0.00 1.20; C2 1.16 -0.82 1.56; C3 0.94 -2.22 1.23; C4 2.41 -0.15 1.23; Al(s) 1.19 -0.84 -0.47; Rh(s) -1.47 -0.66 -0.06; Rh(s) 0.13 1.61 -0.06; Al(s) -0.61 -3.19 0.31; Rh(s) 2.05 -3.25 -0.12; Al(s) 2.80 1.64 0.31; Rh(s) 3.75 -0.85 -0.12"}, "run_times": ["a search for a fragment's poses with the learned potential PET-MAD (68 atoms): 246 s on 16 vCPUs (AMD EPYC).", "relaxations with a learned potential, and not DFT (68 atoms): 11 s on one shared H100.", "rev-vdW-DF2 relaxation of a slab, 6 runs (64 to 68 atoms): 21 to 83 s each on 16 vCPUs (AMD EPYC, Intel Xeon).", "rev-vdW-DF2 single point on a slab, with a search for lower electronic states, 4 runs (64 to 68 atoms): 17 to 569 s each on 16 vCPUs (AMD EPYC, Intel Xeon).", "r²SCAN+rVV10 single point on a slab, with a search for lower electronic states, 2 runs (64 to 68 atoms): 75 s each on 16 vCPUs (AMD EPYC).", "optB88-vdW single point on a slab, with a search for lower electronic states, 2 runs (64 to 68 atoms): 27 to 33 s each on 16 vCPUs (AMD EPYC).", "RPBE single point on a slab, with a search for lower electronic states, 2 runs (64 to 68 atoms): 27 to 38 s each on 16 vCPUs (AMD EPYC, Intel Xeon).", "rev-vdW-DF2 force constants of an adsorbate by finite differences in the DFT code (68 atoms): 187 s on 16 vCPUs (AMD EPYC)."]}